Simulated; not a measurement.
{"material": "amorphous Si₆₄Zr₂₃B₁₃ oxide", "family": "silicate glasses and oxynitrides", "design": {"base": "Si", "second": "B", "second_percent": 13, "third": "Zr", "third_percent": 23, "fourth": null, "fourth_percent": 0, "nitrogen": 0}, "nominal_atomic_percent": {"B": 4.43, "O": 65.93, "Si": 21.81, "Zr": 7.84}, "method": "One cell of this glass, which learned potentials quenched from the melt and DFT then relaxed. One cell's values scatter about the glass's. Springs kept the hot anions from pairing. So fast a quench leaves more disorder than a real glass has, and the composition may really crystallise or unmix. VASP then calculated the cells in r²SCAN+rVV10 at one k-point, without spin. A cell counts as relaxed if no force is over 0.15 eV/Å. A learned potential proposes how the ions follow a strain or a field, and directions in which it slides are pinned. That can leave one cell's modulus a fifth too high. The moduli are Voigt's averages, an upper bound. Neighbours are counted within 1.32 times the cation's usual distance to its three nearest anions, and their means are over the cations. The mean bond length averages each kind of bond's median. The formation energy is from the elements' crystals and molecules, whose runs had their own cutoff and k-meshes, with no correction. The electrons' responses are plain r²SCAN's. The spectrum is of independent electrons on a finer mesh, with the empty bands raised by HSE06's shift. Tauc's line is fitted where α is 30,000 to 200,000 per cm, and no gap is given where it ends well below the cells' lowest transitions. The index is at 633 nm, from ε∞ in a finite field, with that spectrum's dispersion.", "check_against_measurements": {"summary": "Against measurements on dense films and bulk glasses of oxides and oxynitrides, this method's mean error, and its root-mean-square error in a change, were: density 1% low and 5% (45 cases); Young's modulus 18% low and 21% (29 cases); index 1% high and 3% (34 cases); dielectric constant κ 3% low and 37% (76 cases); Tauc gap 13% low and 23% (31 cases, and 1 with no value). Over amorphous materials of all sorts, they were 1% high and 2% for 50 bond lengths, and 1% high and 13% for 53 coordination numbers. No formation energy or thermal conductivity was compared.", "properties": {"density": {"bar": "met", "least_change_taken_as_resolved": "12%"}, "Young's modulus": {"bar": "missed, with an error in a change of 21% (23% among films), against a bar of 11% and 64% for predicting no change", "least_change_taken_as_resolved": "26%"}, "refractive index": {"bar": "missed, with an error in a change of 4.1% among films, against a bar of 3.5% and 19% for predicting no change", "least_change_taken_as_resolved": "7%"}, "dielectric constant κ": {"bar": "missed, with an error in a change of 37% (45% among films), against a bar of 15% and 90% for predicting no change", "least_change_taken_as_resolved": "57%"}, "Tauc gap": {"bar": "missed, with an error in a change of 23%, against a bar of 9% and 39% for predicting no change", "least_change_taken_as_resolved": "26%"}, "mean bond length": {"bar": "missed, with an error in a change of 2.7% among films, against a bar of 2% and 22% for predicting no change", "least_change_taken_as_resolved": "4%"}, "mean coordination number": {"bar": "missed, with an error in a change of 13% (15% among films), against a bar of 10% and 69% for predicting no change", "least_change_taken_as_resolved": "17%"}}}, "atoms_in_the_cell": {"B": 4, "O": 66, "Si": 22, "Zr": 8}, "density_g_per_cm3": 3.033, "youngs_modulus_gpa": 73.935, "mean_coordination": 4.265, "mean_bond_length_angstrom": 1.731, "formation_energy_ev_per_atom": -3.034, "static_dielectric_constant": 6.887, "refractive_index": 1.654, "tauc_gap_ev": 5.785, "bulk_modulus_gpa": 45.281, "shear_modulus_gpa": 30.107, "electronic_dielectric_constant": 2.687, "hse06_gap_between_levels_at_gamma_ev": 5.644, "failures": [], "structure_from_the_learned_potential": {"cubic_cell_side_angstrom": 11.031, "positions_angstrom": {"B": [[2.99, 4.511, 9.49], [8.49, 7.892, 5.479], [9.723, 3.25, 4.195], [3.943, 6.965, 7.594]], "O": [[10.41, 6.979, 0.044], [5.369, 0.317, 3.037], [3.916, 0.301, 8.038], [7.664, 3.626, 0.83], [6.208, 8.521, 9.003], [10.684, 10.919, 5.0], [8.876, 8.209, 8.943], [10.787, 10.154, 9.187], [10.345, 2.492, 5.219], [7.913, 1.502, 9.758], [10.996, 4.055, 7.703], [1.725, 8.077, 10.279], [1.052, 9.116, 3.887], [2.129, 5.552, 9.689], [5.672, 0.186, 10.079], [9.17, 8.415, 1.615], [10.154, 0.851, 7.289], [1.197, 0.751, 2.673], [6.574, 6.326, 10.468], [2.444, 4.696, 5.897], [7.0, 5.354, 3.857], [2.879, 3.699, 8.43], [7.606, 10.218, 7.605], [6.54, 1.538, 7.464], [9.72, 10.836, 2.597], [3.509, 10.405, 4.598], [3.378, 1.566, 10.27], [0.017, 7.186, 2.691], [9.538, 7.627, 6.458], [5.881, 10.78, 5.611], [6.231, 3.438, 9.312], [5.439, 8.772, 3.92], [4.363, 7.738, 10.724], [4.748, 4.687, 4.472], [3.924, 4.153, 10.508], [7.981, 10.036, 10.335], [4.925, 2.289, 1.128], [3.182, 6.614, 4.118], [1.41, 1.301, 8.361], [4.747, 6.379, 8.555], [2.242, 5.939, 1.582], [5.307, 4.87, 1.878], [0.162, 4.387, 1.71], [7.083, 0.85, 1.201], [3.321, 10.068, 10.236], [8.94, 5.702, 2.073], [2.366, 1.525, 6.013], [6.287, 2.749, 3.241], [8.571, 9.234, 4.99], [2.268, 4.142, 3.434], [4.439, 7.18, 6.375], [1.462, 10.344, 7.063], [8.89, 7.128, 4.202], [10.483, 1.512, 0.7], [0.172, 7.122, 8.46], [2.672, 7.355, 7.884], [8.513, 3.209, 7.892], [8.212, 0.903, 5.569], [9.377, 2.767, 3.019], [2.901, 8.816, 1.537], [9.477, 4.573, 4.545], [7.186, 7.436, 5.874], [9.015, 5.692, 8.254], [2.317, 3.129, 1.119], [9.857, 3.947, 10.101], [0.336, 10.047, 0.844]], "Si": [[7.166, 0.43, 10.675], [3.605, 2.733, 0.294], [7.265, 2.466, 8.587], [10.957, 0.361, 1.704], [3.11, 5.025, 4.482], [5.513, 7.237, 9.709], [8.633, 5.635, 3.69], [9.801, 1.025, 5.709], [9.614, 4.208, 8.553], [7.058, 0.309, 6.537], [9.665, 7.111, 7.944], [5.831, 4.31, 3.262], [0.288, 0.064, 8.059], [5.081, 10.319, 4.278], [1.733, 4.443, 1.907], [1.644, 6.971, 9.077], [9.899, 6.931, 1.564], [3.083, 8.679, 10.99], [4.124, 0.281, 9.666], [2.51, 0.56, 7.32], [7.623, 9.258, 8.877], [5.961, 1.539, 2.183]], "Zr": [[1.623, 10.966, 4.394], [5.611, 7.057, 4.86], [9.93, 9.154, 3.59], [10.201, 8.982, 10.745], [6.187, 4.475, 0.023], [9.669, 3.302, 0.992], [2.018, 7.562, 2.762], [1.585, 3.324, 7.005]]}}, "structure_relaxed_by_dft": {"cubic_cell_side_angstrom": 11.024, "positions_angstrom": {"B": [[2.978, 4.486, 9.467], [8.483, 7.932, 5.468], [9.735, 3.263, 4.226], [3.94, 6.965, 7.6]], "O": [[10.515, 6.801, 0.045], [5.338, 0.319, 3.035], [3.921, 0.335, 8.018], [7.617, 3.593, 0.888], [6.208, 8.495, 8.993], [10.678, 10.945, 4.944], [8.875, 8.213, 8.964], [10.834, 10.09, 9.133], [10.361, 2.518, 5.262], [7.896, 1.519, 9.765], [10.992, 4.078, 7.761], [1.693, 8.064, 10.299], [1.044, 9.12, 3.847], [2.108, 5.525, 9.675], [5.637, 0.223, 10.089], [9.278, 8.339, 1.518], [10.155, 0.825, 7.277], [1.213, 0.732, 2.616], [6.554, 6.311, 10.494], [2.412, 4.732, 5.921], [6.975, 5.346, 3.878], [2.868, 3.678, 8.402], [7.611, 10.206, 7.603], [6.527, 1.536, 7.468], [9.729, 10.792, 2.521], [3.503, 10.391, 4.624], [3.328, 1.551, 10.292], [0.049, 7.127, 2.724], [9.539, 7.661, 6.451], [5.883, 10.774, 5.608], [6.22, 3.453, 9.314], [5.44, 8.771, 3.904], [4.335, 7.724, 10.695], [4.71, 4.634, 4.495], [3.906, 4.132, 10.495], [7.928, 10.043, 10.335], [4.914, 2.294, 1.132], [3.201, 6.614, 4.129], [1.418, 1.29, 8.326], [4.742, 6.352, 8.55], [2.265, 5.958, 1.582], [5.27, 4.871, 1.908], [0.142, 4.43, 1.688], [7.073, 0.849, 1.214], [3.294, 10.044, 10.17], [8.921, 5.674, 2.086], [2.37, 1.553, 5.974], [6.273, 2.742, 3.258], [8.579, 9.262, 4.96], [2.21, 4.179, 3.453], [4.436, 7.213, 6.383], [1.487, 10.341, 6.999], [8.867, 7.137, 4.191], [10.49, 1.529, 0.671], [0.148, 7.173, 8.502], [2.666, 7.359, 7.907], [8.495, 3.216, 7.877], [8.209, 0.929, 5.573], [9.41, 2.765, 3.045], [2.913, 8.84, 1.537], [9.462, 4.586, 4.567], [7.18, 7.475, 5.88], [8.997, 5.708, 8.235], [2.309, 3.147, 1.149], [9.764, 3.959, 10.118], [0.381, 10.026, 0.778]], "Si": [[7.145, 0.436, 10.675], [3.579, 2.728, 0.308], [7.25, 2.471, 8.586], [10.967, 0.34, 1.636], [3.09, 5.028, 4.502], [5.507, 7.218, 9.704], [8.607, 5.637, 3.7], [9.801, 1.031, 5.701], [9.578, 4.22, 8.56], [7.059, 0.31, 6.541], [9.64, 7.133, 7.935], [5.805, 4.299, 3.287], [0.312, 0.038, 8.021], [5.073, 10.315, 4.282], [1.715, 4.473, 1.908], [1.633, 6.948, 9.083], [9.969, 6.826, 1.552], [3.08, 8.685, 10.982], [4.096, 0.293, 9.652], [2.528, 0.572, 7.269], [7.614, 9.265, 8.897], [5.951, 1.538, 2.187]], "Zr": [[1.622, 10.972, 4.358], [5.612, 7.068, 4.871], [9.926, 9.12, 3.529], [10.404, 8.814, 10.658], [6.156, 4.456, 0.049], [9.636, 3.296, 1.01], [2.043, 7.574, 2.776], [1.547, 3.324, 6.989]]}}, "run_times": ["melt and quench on the learned potential PET-MAD-S 1.6 (with VASP's single points, to correct its pressure), 6 runs (99 to 100 atoms): 6,060 to 8,789 s each on 4 vCPUs (AMD EPYC).", "r²SCAN+rVV10 relaxation in VASP, 6 runs (99 to 100 atoms): 344 to 1,325 s each on 16 vCPUs (AMD EPYC, Intel Xeon).", "r²SCAN response to a field in VASP, 4 runs (99 to 100 atoms): 915 to 2,468 s each on 16 vCPUs (AMD EPYC, Intel Xeon).", "r²SCAN response to a field in VASP (again, by damped steps, as the Born charges had missed their sum rule), 2 runs (99 to 100 atoms): 2,139 to 2,649 s each on 16 vCPUs (AMD EPYC).", "r²SCAN+rVV10 force constants in VASP, 4 runs (99 to 100 atoms): 369 to 708 s each on 16 vCPUs (AMD EPYC, Intel Xeon).", "r²SCAN+rVV10 elastic constants in VASP, 6 runs (99 to 100 atoms): 882 to 1,860 s each on 16 vCPUs (AMD EPYC, Intel Xeon).", "HSE06 levels in VASP, 4 runs (99 to 100 atoms): 175 to 199 s each on 16 vCPUs (AMD EPYC).", "r²SCAN optical spectrum in VASP, 4 runs (99 to 100 atoms): 356 to 986 s each on 16 vCPUs (AMD EPYC, Intel Xeon)."]}